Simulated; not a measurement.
{"series": "Splitting the dimer of Al(SMe)Z2, in the gas", "what_changes": "the ligand Z", "about": "These values are gathered from the members' own records, and the series may have further members that aren't given here. A pair of members is compared in the methods that have both. The methods disagree on it if two put it in opposite orders, each by more than any stated margin, and it's otherwise too close to tell if one is within that margin. Signs are counted likewise. A percentage is null where the mean size is within the margin. Agreement between methods doesn't show that they're right.", "quantities": [{"quantity": "the reaction's enthalpy at 298 K, in kJ/mol", "methods_and_checks": ["Single points, in Gaussian bases, on PBE0-D3(BJ) structures, with shared vibrational and spin–orbit terms. CCSD(T) is in a triple-zeta basis, with MP2's correction to quadruple zeta. A member may never have been made. The check that follows covers only the members that are marked as within it. On 20 measured enthalpies of splitting dimers (halides of Li, Na, K, Al, Ga, In, Sn and Fe, and Al2Me6), ωB97M-V is off by a mean of 5 kJ/mol (3.1%), and passes the marks that were set beforehand."], "members": [{"member": "AlH2(SMe) (Z = H)", "note": "The dimer is bridged by 2 SMe.", "ωB97M-V": 180.6, "PBE0-D3(BJ)": 193.9, "r²SCAN-D4": 188.8, "ωB97M(2)": 179.6, "CCSD(T)": 179.8}, {"member": "AlMe2(SMe) (Z = Me)", "note": "The dimer is bridged by 2 SMe.", "ωB97M-V": 178.2, "PBE0-D3(BJ)": 190.0, "r²SCAN-D4": 182.6, "ωB97M(2)": 176.9, "CCSD(T)": 177.9}, {"member": "AlCl2(SMe) (Z = Cl)", "note": "The dimer is bridged by 2 SMe.", "ωB97M-V": 202.8, "PBE0-D3(BJ)": 216.9, "r²SCAN-D4": 206.4, "ωB97M(2)": 202.6, "CCSD(T)": 200.6}], "agreement": {"margin": 4.0, "all methods": {"on_each_member's_sign": {"agree": 3, "disagree": 0}, "on_each_pair's_order": {"agree": 2, "disagree": 0, "too_close_to_tell": 1}}, "PBE0-D3(BJ) against ωB97M-V": {"on_each_member's_sign": {"agree": 3, "disagree": 0}, "on_each_pair's_order": {"agree": 2, "disagree": 0, "too_close_to_tell": 1}, "mean_difference": 13.1, "mean_absolute_difference_as_percent_of_the_mean_size": 7.0, "mean_absolute_difference_in_changes_between_members_as_percent_of_their_mean_size": 9.3}, "r²SCAN-D4 against ωB97M-V": {"on_each_member's_sign": {"agree": 3, "disagree": 0}, "on_each_pair's_order": {"agree": 2, "disagree": 0, "too_close_to_tell": 1}, "mean_difference": 5.4, "mean_absolute_difference_as_percent_of_the_mean_size": 2.9, "mean_absolute_difference_in_changes_between_members_as_percent_of_their_mean_size": 18.7}, "ωB97M(2) against ωB97M-V": {"on_each_member's_sign": {"agree": 3, "disagree": 0}, "on_each_pair's_order": {"agree": 2, "disagree": 0, "too_close_to_tell": 1}, "mean_difference": -0.833, "mean_absolute_difference_as_percent_of_the_mean_size": 0.4, "mean_absolute_difference_in_changes_between_members_as_percent_of_their_mean_size": 4.5}, "CCSD(T) against ωB97M-V": {"on_each_member's_sign": {"agree": 3, "disagree": 0}, "on_each_pair's_order": {"agree": 2, "disagree": 0, "too_close_to_tell": 1}, "mean_difference": -1.1, "mean_absolute_difference_as_percent_of_the_mean_size": 0.6, "mean_absolute_difference_in_changes_between_members_as_percent_of_their_mean_size": 7.7}}}]}